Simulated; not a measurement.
{"formula": "Ba3In2Sb4", "space_group": "Pnnm", "property": "Bader charges", "method": {"name": "r²SCAN+rVV10, with Bader's analysis of the density", "program": "our DFT code", "known_error": "In our tests on over 100 crystals, our DFT code's and VASP's mean charges of an element differed by 0.01 e in the median, and by about 0.3 e at most, in perchlorates, where our DFT code's match a calculation with all the electrons."}, "notes": ["Sites are numbered by element in the order of the structure's list, and are given only where an element's atoms differ by 0.05 e or more.", "A Bader charge is not an oxidation state: in a salt it's usually smaller, and in an alloy it also counts how the atoms share the space.", "Our own script averages the atoms' charges, and gives any maximum of the density on a bond between two like atoms of a non-metal or metalloid to those atoms.", "The values leave out spin–orbit coupling.", "The remaining notes are on the crystal's structure and ground state.", "The ground state's two gaps alone don't show whether spin–orbit coupling has inverted the bands.", "With spin–orbit coupling a gap in r²SCAN+rVV10 is usually too narrow, unless the bands are inverted, so it needn't be nearer the real one than the gap without."], "caution": "The crystal's structure or ground state is in some doubt; see the notes after the results.", "structure": {"cell": {"a": 7.653, "b": 18.324, "c": 4.843}, "sites": [["Ba", "2a", 0, 0, 0], ["Ba", "4g", 0.3007, 0.1989, 0], ["In", "4g", 0.1402, 0.4138, 0], ["Sb", "4g", 0.2292, 0.5666, 0], ["Sb", "4g", 0.2367, 0.8352, 0]], "relaxed_in": "r²SCAN+rVV10", "starting_structure": "a calculated one from the Alexandria database"}, "values": {"mean_charges_e": {"Ba": 1.31, "In": 0.41, "Sb": -1.18}, "charges_of_unlike_sites_e": {"Sb1": -1.13, "Sb2": -1.23}, "mean_basin_volumes_Å3": {"Ba": 30.0, "In": 27.9, "Sb": 48.4}}, "ground_state": {"method": "r²SCAN+rVV10", "program": "our DFT code", "energy_above_hull_meV_per_atom": 11, "magnetic_order": "none"}, "notes_on_the_results": {"notes": ["The remaining notes are on the crystal's structure and ground state.", "In r²SCAN+rVV10, a gap as narrow as this crystal's is often half the real one, or less."]}, "run_times": {"this_property": ["Our DFT code, r²SCAN+rVV10 single point with Bader charges (18 atoms, 64 k-points): 25 s on 16 vCPUs (AMD EPYC)."]}}